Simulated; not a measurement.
{"formula": "NaBaRh4P4", "space_group": "Cmmm", "property": "plasma frequency and Fermi velocity", "method": {"name": "r²SCAN", "program": "The DFT code and BoltzTraP2 26.3.1", "known_error": "In our tests on 28 metals, its plasma frequencies missed the measured ones by 13% in the median and were mostly too high, most of all in the magnets Fe and FeSn, at 1.7 and 2.6 times the measured."}, "notes": ["BoltzTraP2 interpolated the bands from 1326 irreducible k-points. The sums over the Fermi surface are at 300 K, without spin–orbit coupling. The plasma frequency is Drude's, unscreened. All electrons are taken to have one mean free path λ, which isn't calculated. Correlations that make electrons heavier are left out."], "values": {"plasma_frequency_eV": 3.33, "rms_fermi_velocity_1e5_m_per_s": 5.0, "resistivity_times_mean_free_path_1e-16_ohm_m2": 23.5, "lowest_plasma_frequency_eV": 2.89, "highest_plasma_frequency_eV": 3.69, "resistivity_times_mean_free_path_along_best_axis_1e-16_ohm_m2": 19.1, "resistivity_times_mean_free_path_along_worst_axis_1e-16_ohm_m2": 31.8}, "structure": {"cell": {"a": 5.52, "b": 12.57, "c": 5.523}, "sites": [["Na", "2a", 0, 0, 0], ["Ba", "2c", 0.5, 0, 0.5], ["Rh", "8m", 0.25, 0.25, 0.2483], ["P", "4i", 0, 0.354, 0], ["P", "4j", 0, 0.1504, 0.5]], "relaxed_in": "r²SCAN", "starting_structure": "a calculated one, made by putting other elements into a structure from the Materials Project or the Crystallography Open Database and relaxing it with the learned potential PET-OMat"}, "ground_state": {"method": "r²SCAN", "program": "dft", "energy_above_hull_meV_per_atom": 0, "magnetic_order": "none"}, "notes_on_the_results": {"notes": ["The plasma frequency is 3.69 eV along c, 3.38 along a and 2.89 along b, with a root mean square of 3.33. On their own k-mesh, these sums have 0.33 states per eV and atom at the Fermi level.", "The resistivity times λ is 19.1 × 10⁻¹⁶ Ω m² along c, 22.6 along a and 31.8 along b, with a harmonic mean of 23.5."]}, "run_times": {"this_property": ["r²SCAN single point with band energies, 7 runs (10 atoms, 300 k-points): from 7 s (bands at 80 k-points) to 32 s (bands at 320 k-points) on 16 vCPUs, summing to 2.2 min.", "BoltzTraP2, band interpolation and Boltzmann transport, 4 runs (10 atoms, 6 bands): from 5 s (207 irreducible k-points) to 12 s (1,326 irreducible k-points) on 4 vCPUs (AMD EPYC), summing to 28 s.", "Together these used 38 vCPU-minutes."]}}